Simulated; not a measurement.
{"formula": "Mg2ZnP2", "space_group": "P3m1", "property": "point defect", "of": {"defect": "interstitial Mg"}, "method": {"name": "r²SCAN supercell at one k-point, searched from several starting structures in PBEsol, corrected for its size, and set against HSE06's band edges", "program": "VASP 6.6.1, with our DFT code for the band edges and the permittivity, and pydefect 0.10.1 for the correction"}, "notes": ["Charges from +2 to 0 were calculated, in a supercell of 50 atoms whose images lie 9.6 Å apart. There, at one mean-value k-point, away from Γ, VASP relaxed 14 defect structures with PBEsol, and then, with r²SCAN, the best at each charge that the defect held. A relaxation stops, often at its first step in the second functional, once it is predicted to gain under 4 meV more in the first or 8 meV in the second, and that gain is counted. One that runs out of steps may have up to 50 meV left. The size correction (after Kumagai and Oba) uses a static permittivity of 22 to 26 by axis.", "Only its likeliest places were calculated, so a lower one may have been missed. Only the nearest neighbours are listed, so longer bonds may be left out.", "The remaining notes are on the crystal's structure and ground state.", "The gap in r²SCAN is typically 20 to 30% too narrow, by our tests."], "values": {"host_band_gap_eV": 1.65, "stable_charges": [2, 0], "further_charges_may_be_stable": true, "transition_levels": [{"charges": "+2/0", "above_valence_band_eV": 1.17, "below_conduction_band_eV": 0.48}], "formation_energy_with_fermi_level_at_valence_band_top_eV": {"+2": 0.45, "+1": 1.69, "0": 2.79}, "formation_energy_with_fermi_level_in_mid_gap_eV": 2.1, "growth_for_these_energies": {"favours_the_defect": "most", "chemical_potentials_from_elements_at_0_K_eV": {"Mg": -0.84}, "in_equilibrium_with": ["the phases into which the crystal would decompose, in its place", "elemental Zn", "solid Mg₃P₂ from the Materials Project", "solid MgZn₂P₂ (structure by analogy)"]}, "opposite_growth": {"chemical_potentials_from_elements_at_0_K_eV": {"Mg": -1.14}, "in_equilibrium_with": ["the phases into which the crystal would decompose, in its place", "solid Mg₃P₂ from the Materials Project", "solid MgZn₂P₂ (structure by analogy)", "solid ZnP₂ from the Materials Project"], "adds_to_formation_energy_eV": 0.3}, "capture_of_a_carrier": {"charge_before": 0, "captures": "hole", "zero_phonon_line_eV": 1.1, "relaxation_energy_eV": 0.32, "mean_phonon_energy_meV": 25, "huang_rhys_factor": null, "classical_barrier_to_nonradiative_capture_eV": null, "emission_peak_if_radiative_eV": 0.78, "emission_width_at_300_K_eV": 0.31}}, "structure": {"cell": {"a": 4.015, "c": 6.551}, "sites": [["Mg", "1a", 0, 0, 0], ["Mg", "1b", "1/3", "2/3", 0.3596], ["Zn", "1c", "2/3", "1/3", 0.7272], ["P", "1a", 0, 0, 0.6099], ["P", "1c", "2/3", "1/3", 0.1335]], "relaxed_in": "r²SCAN", "starting_structure": "a calculated one from the Materials Project"}, "ground_state": {"method": "r²SCAN", "program": "our DFT code", "energy_above_hull_meV_per_atom": 15, "magnetic_order": "none"}, "notes_on_the_results": {"notes": ["Aligned by the mean electrostatic potential, HSE06's valence-band top lies 0.27 eV below r²SCAN's, and its conduction-band bottom 0.02 eV above r²SCAN's, whose gap is 1.36 eV with the supercell's settings. Unless it is said below, a deep level stays put while those edges move, so its depth changes by that edge's shift.", "The level (+2/0) takes more than one electron at once, but there the charge +1 lies 0.07 eV higher, so near that a negative U isn't shown.", "At a charge of +2, it has 3 Zn at 2.67 Å, 4 Mg at 2.73 to 3.24 Å and 6 P at 2.74 to 2.86 Å. At a charge of 0, it has 4 P at 2.49 to 2.70 Å, 1 Zn at 2.65 Å and 1 Mg at 3.04 Å, and one Zn atom has moved 2.6 Å away from it.", "These energies put the crystal 15 meV per atom above its competing phases of other formulas, which is within the functional's error, so it is taken as level with them, which narrows the chemical potentials' range or fixes them. From its element at 0 K, whatever else that would form, it costs 0.84 eV less.", "At a charge of 0 the defect can capture a hole from the valence-band top, which frees 1.10 eV. The atoms then move, and give 0.32 eV to phonons, so the emission peaks at 0.78 eV. Of that relaxation, 0.08 eV is the correction for the cell's size, mostly for the ions' polarisation beyond it. The motion and its forces are only those within the cell. By the forces that set off that motion, the phonons' mean energy is 25 meV. That makes the band 0.21 eV wide at half its height in the cold, and 0.31 eV at 300 K. The classical barrier to capture and the Huang–Rhys factor are too sensitive to the small forces that were left on the initial structure to be given. Any error in HSE06's gap passes into these energies. This capture is at the level (+1/0), 1.10 eV above the valence-band top and 0.55 eV below the conduction-band bottom. That isn't among the levels above, since the state at a charge of +1 misses being stable by 0.07 eV where it comes nearest. In that state, with one unpaired electron and 41% of the atoms' spin on one Zn, it has 4 P at 2.50 to 2.67 Å, 1 Zn at 2.84 Å and 1 Mg at 3.05 Å, and one Zn atom has moved 2.8 Å away from it. Stiff modes rule the phonons' mean energy, so a Huang–Rhys factor made from it would be a lower bound. In our tests in GaN, this method's emission peaks were 0.15 to 0.9 eV too low.", "No run was made at a negative charge, since the search stops where PBEsol shows no level of the defect's own for more electrons, so such a state isn't ruled out. At charges of +2 and 0, four of the structures began with this Mg exchanged with a nearby Zn. Low-lying results were relaxed at neighbouring charges too. The promising ones were relaxed with r²SCAN too, and were to count only where they lay over 0.05 eV below the best other structure. In VASP's runs with r²SCAN, those led to a lower structure than the rest of the search did, by 0.09 eV at +1 and 0.45 eV at 0. At +1 and 0 this Mg has taken the place of one Zn, and lies 0.11 Å from that site. So the defect is there really Mg on Zn's site, with an interstitial Zn 2.65 to 2.84 Å away. At 0 that Zn has 2 Zn at 2.61 Å, 5 Mg at 2.65 to 3.10 Å and 5 P at 2.66 to 2.99 Å. No barrier between the forms was calculated, so a higher one may persist, with other levels. Not every stable charge has that form, and a level between two forms holds only in equilibrium, since the atoms have to change places. At +1 a structure with this Mg on Zn's site and one with it as an ordinary interstitial are about equally low, so which of them the defect takes is uncertain. Once this Mg has the site of one Zn, and that atom lies about 3.2 Å away or more, the two are taken as separate defects, and aren't counted here. Those may together cost less."], "on_the_method": {"known_error": "This sort of defect wasn't checked systematically, but donors' levels deeper than 0.1 eV were 0.4 eV from measured ones on average, and anion vacancies' 0.6 eV; formation energies were 0.5 eV off for Schottky and Frenkel pairs, nearly all in halides, and a like calculation of neutral oxygen vacancies was 0.8 eV off."}}, "run_times": {"this_property": ["Our DFT code, r²SCAN single point (5 atoms, 144 k-points): 5 s on 4 vCPUs (AMD EPYC).", "Our DFT code, HSE06 single point with band energies (5 atoms, 196 k-points, bands at 3 k-points): 33 s on 16 vCPUs (AMD EPYC).", "Our DFT code, r²SCAN single point with band energies (5 atoms, 243 k-points, bands at 4 k-points): 6 s on 4 vCPUs (AMD EPYC).", "Our DFT code, r²SCAN DFPT Γ-point phonons, permittivity and Born charges with their ground state (5 atoms, 196 k-points, 600-point k-mesh for the density and further k-points of its own for the field's response): 52 s on 4 vCPUs (AMD EPYC 9R45).", "pydefect, finite-size charge corrections, 15 runs: 2 to 4 s each on 4 vCPUs, summing to 42 s.", "Its runs, timed or not, include those on the perfect crystal, and any on an element, but not those behind its hull of competing phases."]}}